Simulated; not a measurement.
{"formula": "ScTa2Al4", "space_group": "I4/mmm", "property": "relaxed structure and formation energy", "method": {"name": "r²SCAN", "program": "dft", "known_error": "On alloys and other crystals with few anions or none in our tests, it missed measured formation enthalpies by 0.05 eV per atom and volumes by 1.5% on average. Its competing phases and elements may have used any of our builds. Put on one zero, their energies agreed within 0.13 meV per atom in nine of ten, but about one magnetic run in fifty ended in another state."}, "notes": ["A learned potential took the relaxation's first steps, and DFT finished it. No distortion of lower symmetry was looked for, except any that an order of spins or orbitals brings, so the crystal may be unstable against one.", "The values with spin–orbit coupling rest on a further run, with no atom moved. All the others leave it out.", "The hull is built from a list of measured and predicted phases of these elements, in the same method. Most of those were relaxed by a learned potential and then loosely by DFT, which in a few left the potential's cell as it was.", "In our tests the cohesive energies of 22 transition metals missed by 0.4 eV per atom on average, and a compound carries its elements' errors in proportion.", "The states at the Fermi level are averaged over about 0.1 eV.", "The formation energy is relative to hcp Sc (ferromagnetic in r²SCAN, unlike the real metal; the moments lower that metal by about 40 meV per Sc atom), bcc Ta and fcc Al.", "Our list of phases has no other structure of this formula, so none was compared."], "structure": {"cell": {"a": 6.749, "c": 5.422}, "sites": [["Sc", "2a", 0, 0, 0], ["Ta", "4d", 0, 0.5, 0.25], ["Al", "8h", 0.3033, 0.3033, 0]], "relaxed_in": "r²SCAN", "before_relaxation": {"source": "a calculated one from the Alexandria database", "space_group": "I4/mmm", "cell": {"a": 6.776, "c": 5.447}, "sites": [["Sc", "2a", 0, 0, 0], ["Ta", "4d", 0, 0.5, 0.25], ["Al", "8h", 0.3025, 0.3025, 0]]}}, "values": {"formation_energy_eV_per_atom": -0.39, "energy_above_hull_meV_per_atom": 25, "cohesive_energy_eV_per_atom": 5.29, "band_gap_eV": 0.0, "states_at_fermi_level_per_eV_per_atom": 0.35, "unenhanced_sommerfeld_coefficient_mJ_per_K2_per_mol_of_atoms": 0.83, "density_g_per_cm3": 6.92, "volume_Å3_per_atom": 17.64, "magnetic_order": "none", "formation_energy_with_spin_orbit_eV_per_atom": -0.393, "band_gap_with_spin_orbit_eV": 0.0, "states_at_fermi_level_with_spin_orbit_per_eV_per_atom": 0.36, "dimensions_of_bonding": 3, "is_polar": false, "nearest_neighbours_Å": {"Al–Al": 2.66, "Ta–Ta": 2.71, "Sc–Al": 2.89}, "neighbours": {"Sc": "12 Al (4 at 2.89 and 8 at 3.30 Å) and 8 Ta at 3.64 Å", "Ta": "2 Ta at 2.71 Å, 8 Al at 2.79 Å and 4 Sc at 3.64 Å", "Al": "4 Al (2 at 2.66 and 2 at 2.90 Å), 4 Ta at 2.79 Å and 3 Sc (1 at 2.89 and 2 at 3.30 Å)"}, "lowest_mixture_of_other_formulas": [{"formula": "ScAl2", "space_group": "Fd-3m", "share_of_atoms": 0.429, "formation_energy_eV_per_atom": -0.53, "structure_is_from": "the Materials Project"}, {"formula": "Ta2Al", "space_group": "P4_2/mnm", "share_of_atoms": 0.343, "formation_energy_eV_per_atom": -0.302, "structure_is_from": "the Materials Project"}, {"formula": "TaAl3", "space_group": "I4/mmm", "share_of_atoms": 0.229, "formation_energy_eV_per_atom": -0.369, "structure_is_from": "the Materials Project"}], "energy_above_that_mixture_meV_per_atom": 25}, "notes_on_the_results": {"notes": ["The relaxed crystal is itself among the listed phases, one from Alexandria.", "No lower state came from starting with parallel spins."]}, "run_times": {"relaxation_and_ground_state": ["The learned potential PET-MAD, first guess at the structure, which DFT may not use (7 atoms): 15 s on 4 vCPUs (Intel Xeon).", "r²SCAN single point, 5 runs (7 atoms): from 6 s (96 k-points, spin-polarised) to 10 s (256 k-points, spin-polarised, light settings) on 4 vCPUs (AMD EPYC), summing to 40 s.", "r²SCAN relaxation (7 atoms, 7×7×7 k-mesh, 5 steps): 10 s on 4 vCPUs (AMD EPYC).", "r²SCAN single point with band energies (7 atoms, 320 k-points, bands at 163 k-points): 11 s on 4 vCPUs (AMD EPYC).", "r²SCAN single point with density of states (7 atoms, 6×6×6 k-mesh, 12×12×12 k-mesh for the density of states): 10 s on 4 vCPUs (AMD EPYC).", "r²SCAN+SOC single point with density of states (7 atoms, 6×6×6 k-mesh, 12×12×12 k-mesh for the density of states): 13 s on 16 vCPUs (AMD EPYC).", "Together these used 9.2 vCPU-minutes."]}}